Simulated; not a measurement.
{"title": "A matched pair for the selective deposition of Mo: MoF₆, with EtOH as the inhibitor, on W(110) and on Si₃N₄", "precursor": "MoF₆ [molybdenum hexafluoride]", "inhibitor": "EtOH [ethanol]", "co-reactant": "H₂ [hydrogen]", "series": ["Selective deposition: each precursor, after EtOH [ethanol], on two surfaces. The first is bare W(110), and the second is amorphous Si₃N₄ with 4.3 NH₂ and 4.3 NH per nm²", "Selective deposition: MoF₆ [molybdenum hexafluoride], after each inhibitor, on two surfaces. The first is bare W(110), and the second is amorphous Si₃N₄ with 4.3 NH₂ and 4.3 NH per nm²"], "method": "Plane-wave PAW DFT, on periodic slabs. Learned potentials quenched any glass and proposed the poses and paths, and r²SCAN+rVV10 refined the lowest, so it gives the structures, bond lengths and charges. The other functionals' energies are single points on those structures, with hybrids only where the slab has a gap. A lower pose or path may exist, and only a few sorts of first reaction were searched. On a layer those were up to three sorts at what is left of the surface, and one attack on the inhibitor.", "known_errors": "Such calculations failed our test of whether they predict a measured selectivity. A kinetic rule, which we fixed beforehand, turned their energies into a call of growth on one surface, on the other, or with no selectivity. It was right for 22 of 50 published cases (44%), where always saying “no selectivity” is right for 25. Of the 25 selective cases it got 6 and had 3 backwards, and it called 9 of the other 25 selective. Where all the functionals agreed it was right for 19 of 38. On 24 further cases it got 11, as does that same guess. This tests the slabs, the energies and that rule together, and says nothing of any one energy's accuracy. The simpler comparisons of rates that are given here weren't tested themselves, and neither they nor the methods' agreement should be read as a forecast of whether or where a film grows. Each surface is one small, ideal patch, which is taken to stay as it is. A rate is that of the most reactive site that was found, however scarce, so a face with few such sites can seem as reactive as one with many. Steps, grain boundaries, dirt, later reactions, the precursor's decomposition in the gas and the growth of nuclei are left out, so a ratio of first steps' rates isn't a film's selectivity. This method's transition states missed our check against measurements: r²SCAN+rVV10 put 18 of 19, mostly of small molecules on silicon and metals, lower against the gas than experiments do, and was off by 0.38 eV on average (76% of their mean size, or 3.7 decades in a rate at 250 °C), and rev-vdW-DF2 by 0.30 eV (59%). A second check judged r²SCAN+rVV10's mean errors by pass marks that we fixed beforehand. Its measurements are mostly of small molecules, and its desorptions mostly of weakly bound ones, near 200 K. The 55 free-energy barriers to desorption from metals were 22% off, mostly too high, which passes, but is no better than guessing one value for all (rev-vdW-DF2 was 30% off, mostly too low, and misses). Without Au and Ag r²SCAN+rVV10's error is 32%, which would miss. The 31 on bare oxides and graphite were 18% off, which passes (rev-vdW-DF2 was 29% off, and misses). The 20 prefactors of desorption were 1.5 decades off, mostly too high, which only just passes, but is no better than guessing one value for all. The 16 free-energy barriers to a first reaction on metals were 26% off, mostly too low, which misses (rev-vdW-DF2 was 26% off, mostly too low, and misses). The 14 free-energy barriers to a layer's decomposition on metals were 51% off, mostly too high, which misses, and is no better than guessing one value for all (rev-vdW-DF2 was 50% off, and misses). The worst was four times too high, in a perfect layer that left its fragments no free site, and 3 more layers gave no value. The 10 chances that a precursor reacts at a collision were 4.2 decades off, too high in 8, which misses, and is no better than guessing one value for all (rev-vdW-DF2 was 4.0 decades off, too high in 8, and misses). About half of those references are our estimates from the dose that saturates a face, whereas the calculation is for its best site. The 12 chances that H₂ or CH₄ reacts at a collision with a metal were 1.6 decades off, too high in 12, which passes (rev-vdW-DF2 was 1.0 decades off, too high in 10, and passes). The 43 full layers' densities were 27% off, which misses. On metals the outcome was right for 42 of 43 molecules that react on heating, and 18 of 27 that leave whole, which misses. Another 5 of its slowest cases hadn't ended. No rate was checked for a precursor of Mo, Ru or Hf, on a native oxide, or for any precursor on a layer. The Si₃N₄ slab isn't in its lowest form. The values here count from the slab as it was prepared, unless they say otherwise.", "definitions": "Energies are electronic ones, in eV, with no zero-point term. A binding energy, a top and a reaction energy count from the surface and the molecule apart, and are negative where they lie lower. A reaction's top is its highest saddle, or what stands in for one, and its products may lie higher still. Its barrier is that top above the whole molecule's bound state, as it's given. No barrier was searched between that state and the gas or a path's start, so the desorption barrier is taken as the binding's size. A reaction's values are those of the site where its path was followed, and its product may lie lower at another. A table of the fastest reaction's rates takes each method's own fastest at each temperature. But on a layer each reaction's way in from the gas was followed too, and gives the top where it's the harder step. A layer's loss counts from the intact layer, with any co-reactant apart. It's that of one of the better-held molecules, so a weaker one may go sooner, and the last ones later. A method that has no value for it is given r²SCAN+rVV10's in the fates. Those and the uptakes are a freshly dosed layer's, before any co-reactant. A star marks what is bound to the surface, and ·H a molecule or ligand that has taken up a hydrogen.", "rates": {"about": "Rates are by transition-state theory, from each named method's energies on r²SCAN+rVV10's structures, with a value for each temperature. The spread is the range of the methods' logarithms. rev-vdW-DF2 and optB88-vdW are close kin, so their agreement shows little. Gases are ideal, with their translation, rigid rotation, symmetry number and spin. Calculated vibrations are r²SCAN+rVV10's harmonic ones, of the whole molecule and of the surface's light atoms that it engages. A small imaginary one counts as real, and any under 50 cm⁻¹ is raised to that. Estimated vibrations come from a rule of ours, which turns a gas's rigid motions into soft vibrations and is fitted to calculated ones, so their prefactors are only typical ones. On 919 calculated states, most of them outside that fit, it misses the free energy's thermal part by 12% on average (about 13-fold in a rate at 280 °C), and by far more with bulky ligands, so it's shifted to match a like calculated state where there is one. Every site is taken to cover 0.2 nm², to match the calculated one, to ignore its neighbours and to trap each molecule that strikes it while it's empty. Desorption follows from that by detailed balance. “At once” marks a constant over kT/h, about 10¹³ s⁻¹, where this theory fails and no spread is given. A reaction's rate is how fast an unreacted site is converted for good, if that were its only reaction. A product can fall back until its by-product leaves, or until a further step uses it up, which is assumed to take a second. Only the time that a site spends unreacted is counted, unless a reaction's note says otherwise, so a rate can exceed that step's. A layer's group that leaves as a molecule counts as lost only once it's in the gas. An H atom that splits off an arriving molecule on a metal is assumed not to return. The rate includes the wait for a molecule, so it can't exceed the collisions, and methods that all reach that limit may still differ on the barrier. Tunnelling, other conformers and a weakly bound molecule's free gliding are left out, so the spread isn't the whole error. These are single steps on an ideal face, and not rates of growth.", "celsius": [250, 400, 550], "pressures_Pa": {"precursor": 10, "inhibitor": 100, "co-reactant": 100}}, "surfaces": {"W(110)": {"is": "bare W(110)", "work_function_eV": {"r²SCAN+rVV10": 4.99}}, "Si₃N₄": {"is": "amorphous Si₃N₄ with 4.3 NH₂ and 4.3 NH per nm²", "note": "This is one patch of 1.2 nm² of one glass, whose sites differ from each other and from other patches'. Its top has tetrahedra that share an edge, which may be unusually reactive.", "slab's_band_edges_from_the_vacuum_eV": {"r²SCAN+rVV10": {"highest_filled": -4.53}, "HSE06-D3(BJ)": {"highest_filled": -5.15, "lowest_empty": -0.75}}}}, "precursor_on_the_clean_surfaces": {"W(110)": {"cell": "1.13 nm², 64 atoms before the gas, 3×3 k-points and 570 eV", "whole_molecule": {"held_by": "4 bonds between its F and the face's W and 2 bonds between its Mo and the face's W", "shortest_distances_Å": {"its F to the face's W": 2.05, "its Mo to the face's W": 3.19}, "its_most_stretched_bond": "Mo–F, by 15%", "bader_charge_of_the_bound_molecule_e": -1.7, "binding_energy_eV": {"r²SCAN+rVV10": -3.48, "rev-vdW-DF2": -2.59, "optB88-vdW": -2.76, "spread": "0.89 eV (26%)"}, "vibrations": "calculated", "desorption": {"log10_prefactor_per_second_at_400_C": 16.0, "log10_rate_constant_per_second": {"r²SCAN+rVV10": [-16.4, -9.1, -4.5], "rev-vdW-DF2": [-7.8, -2.4, 0.9], "optB88-vdW": [-9.4, -3.7, -0.1], "spread": [8.6, 6.7, 5.4]}}}, "fastest_reaction_by_r²SCAN+rVV10_at_400_C": {"equation": "MoF₆ → MoF₄* + F* + F*, in which further bonds part too", "doubts": ["Some of these results are doubtful; see the notes after them."], "sort": "scission of its Mo–F bond", "lengths_at_its_top_Å": {"Mo–F, parting": 2.26}, "bader_charge_of_the_gas's_atoms_at_its_end_e": -3.01, "reaction_energy_eV": {"r²SCAN+rVV10": -5.88, "rev-vdW-DF2": -4.99, "optB88-vdW": -5.07, "spread": "0.89 eV (15%)"}, "vibrations": "calculated and estimated", "log10_prefactor_per_second_at_400_C": 12.7, "notes_on_the_results": {"doubts": ["One of its bonds parts where no saddle was located, so its saddle is that of another stage.", "Its saddle is very loose, or another motion's.", "Bonds other than its own changed too, and the energies include that.", "Its reaction energy is that of a lower form of the product, to which no way was calculated."]}}, "other_reactions": [{"equation": "MoF₆ → MoF₄* + F* + F*", "doubts": ["Some of these results are doubtful; see the notes after them."], "r²SCAN+rVV10": {"reaction_energy_eV": -5.97}, "notes_on_the_results": {"doubts": ["No path was found.", "Its reaction energy is that of a lower form of the product, to which no way was calculated."]}}]}, "Si₃N₄": {"whole_molecule": {"held_by": "1 bond between its Mo and the face's N and 4 hydrogen bonds between its F and the face's H", "shortest_distances_Å": {"its Mo to the face's N": 2.32, "its F to the face's H": 2.12}, "bader_charge_of_the_bound_molecule_e": -0.38, "binding_energy_eV": {"r²SCAN+rVV10": -1.23, "rev-vdW-DF2": -0.95, "optB88-vdW": -1.14, "HSE06-D3(BJ)": -1.15, "spread": "0.28 eV (23%)"}, "vibrations": "calculated", "desorption": {"log10_prefactor_per_second_at_400_C": 17.3, "log10_rate_constant_per_second": {"r²SCAN+rVV10": [7.0, 9.3, 10.8], "rev-vdW-DF2": [9.7, 11.4, 12.5], "optB88-vdW": [7.9, 10.0, 11.3], "HSE06-D3(BJ)": [7.8, 9.9, 11.3], "spread": [2.7, 2.1, 1.7]}}}, "fastest_reaction_by_r²SCAN+rVV10_at_400_C": {"equation": "N–H* + MoF₆ → N–MoF₅* + HF", "doubts": ["Some of these results are doubtful; see the notes after them."], "sort": "exchange of its F with the face's N–H", "lengths_at_its_top_Å": {"N–H, parting": 1.43, "Mo–F, parting": 1.9, "Mo–N, forming": 2.2}, "reaction_energy_with_the_by_product_in_the_gas_eV": {"r²SCAN+rVV10": -0.37, "rev-vdW-DF2": -0.33, "optB88-vdW": -0.47, "HSE06-D3(BJ)": -0.64, "spread": "0.31 eV (84%)"}, "desorption_barrier_of_the_by_product_eV": {"r²SCAN+rVV10": 0.44, "rev-vdW-DF2": 0.39, "optB88-vdW": 0.44, "HSE06-D3(BJ)": 0.35, "spread": "0.09 eV (20%)"}, "vibrations": "calculated", "log10_prefactor_per_second_at_400_C": 12.1, "notes_on_the_results": {"doubts": ["Another proposed path, which might be lower, came to nothing in DFT."]}}, "other_reactions": [{"equation": "MoF₆ → MoF₅* + F*, opening one of the face's Si–N bonds", "r²SCAN+rVV10": {"reaction_energy_eV": -1.85}, "notes_on_the_results": {"doubts": ["At 400 °C its product mostly falls back."]}}]}}, "inhibitor_on_the_clean_surfaces": {"W(110)": {"cell": "1.13 nm², 64 atoms before the gas, 3×3 k-points and 540 eV", "whole_molecule": {"held_by": "1 bond between its O and the face's W", "shortest_distances_Å": {"its O to the face's W": 2.19}, "bader_charge_of_the_bound_molecule_e": 0.0, "binding_energy_eV": {"r²SCAN+rVV10": -1.14, "rev-vdW-DF2": -0.96, "optB88-vdW": -1.0, "spread": "0.18 eV (16%)"}, "vibrations": "calculated", "desorption": {"log10_prefactor_per_second_at_400_C": 16.1, "log10_rate_constant_per_second": {"r²SCAN+rVV10": [6.3, 8.5, 9.9], "rev-vdW-DF2": [8.0, 9.9, 11.0], "optB88-vdW": [7.7, 9.6, 10.8], "spread": [1.7, 1.4, 1.1]}}}, "fastest_reaction_by_r²SCAN+rVV10_at_400_C": {"equation": "EtOH → OEt* + H*, by O–H scission", "sort": "scission of its O–H bond", "lengths_at_its_top_Å": {"O–H, parting": 1.18}, "bader_charge_of_the_gas's_atoms_at_its_end_e": -1.14, "vibrations": "calculated", "log10_prefactor_per_second_at_400_C": 12.6}, "other_reactions": [{"equation": "EtOH → C₂H₅O* + H*, by C–H scission", "doubts": ["Some of these results are doubtful; see the notes after them."], "notes_on_the_results": {"doubts": ["Its reaction energy is that of a lower form of the product, to which no way was calculated."]}}]}, "Si₃N₄": {"whole_molecule": {"held_by": "1 hydrogen bond between its H and the face's N and 2 hydrogen bonds between its O and the face's H", "shortest_distances_Å": {"its H to the face's N": 1.91, "its O to the face's H": 2.01}, "bader_charge_of_the_bound_molecule_e": -0.04, "binding_energy_eV": {"r²SCAN+rVV10": -0.88, "rev-vdW-DF2": -0.81, "optB88-vdW": -0.9, "HSE06-D3(BJ)": -0.88, "ωB97M-V": -0.84, "spread": "0.09 eV (10%)"}, "vibrations": "calculated", "desorption": {"log10_prefactor_per_second_at_400_C": 16.4, "log10_rate_constant_per_second": {"r²SCAN+rVV10": [9.1, 10.8, 11.8], "rev-vdW-DF2": [9.7, 11.2, 12.2], "optB88-vdW": [8.9, 10.6, 11.6], "HSE06-D3(BJ)": [9.1, 10.8, 11.8], "ωB97M-V": [9.5, 11.0, 12.0], "spread": [0.8, 0.6, 0.6]}}}, "fastest_reaction_by_r²SCAN+rVV10_at_400_C": {"equation": "EtOH → OEt* + H*, by O–H scission, opening one of the face's Si–N bonds", "doubts": ["Some of these results are doubtful; see the notes after them."], "sort": "scission of its O–H bond", "lengths_at_its_top_Å": {"O–H, parting": 1.87, "N–Si, parting": 1.9, "H–N, forming": 1.02, "O–Si, forming": 2.41}, "bader_charge_of_the_gas's_atoms_at_its_end_e": -0.49, "vibrations": "calculated", "log10_prefactor_per_second_at_400_C": 11.8, "notes_on_the_results": {"doubts": ["Its reaction energy is that of a lower form of the product, to which no way was calculated."]}}, "other_reactions": [{"equation": "NH₂* + EtOH → OEt* + NH₃", "r²SCAN+rVV10": {"reaction_energy_with_the_by_product_in_the_gas_eV": -0.73}}]}}, "inhibitor_layers": {"W(110)": {"form": "a layer of C₂H₅O from EtOH, held by O–W bonds (EtOH → C₂H₅O* + ½ H₂)", "molecules_in_the_cell": 10, "molecules_per_nm2": 6.7, "height_Å": 4.8, "bonds_to_the_face": {"O–W": {"for_each_molecule": 2.0, "mean_Å": 2.15}}, "share_of_the_face_hidden_from_above": 0.98, "widest_opening_from_above_Å": 0.6, "widest_opening_with_one_missing_Å": 1.3, "energy_of_adding_the_first_eV": {"r²SCAN+rVV10": -1.84, "rev-vdW-DF2": -1.68, "optB88-vdW": -1.75, "spread": "0.16 eV (9%)"}, "loss_by_heat": {"equation": "C₂H₅O* → C₂H₅* + O*", "doubts": ["Some of these results are doubtful; see the notes after them."], "reaction_energy_eV": {"r²SCAN+rVV10": -1.39, "rev-vdW-DF2": -1.13, "optB88-vdW": -1.13, "spread": "0.26 eV (19%)"}, "vibrations": "calculated and estimated", "log10_rate_of_crossing_its_top_per_molecule_per_second": {"r²SCAN+rVV10": [6.3, 7.9, 8.9], "rev-vdW-DF2": [6.1, 7.8, 8.8], "optB88-vdW": [6.0, 7.6, 8.7], "spread": [0.3, 0.3, 0.2]}, "notes_on_the_results": {"doubts": ["In C₂H₅O* → C₂H₅* + O* nothing was followed to the gas. Its products lie where the path ended, which may be far above their lowest places. So the molecule may decompose nearly as fast as it crosses that top.", "A path with a saddle 0.19 eV lower was passed over, for its poorer product or its other stages.", "The layer is crowded, in that its weakest molecule gains 1.1 eV less than a lone one in r²SCAN+rVV10. Any one molecule's loss can relieve that, so a fast loss may only thin the layer."]}}, "loss_by_H₂": {"equation": "C₂H₅O* + H₂ → EtOH + H*", "doubts": ["Some of these results are doubtful; see the notes after them."], "reaction_energy_with_the_by_product_in_the_gas_eV": {"r²SCAN+rVV10": 0.49, "rev-vdW-DF2": 0.5, "optB88-vdW": 0.67, "spread": "0.18 eV (37%)"}, "the_same_with_the_product_settled_to_a_lower_form_which_the_rates_do_not_use_eV": {"r²SCAN+rVV10": 0.35, "rev-vdW-DF2": 0.37, "optB88-vdW": 0.55, "spread": "0.20 eV (57%)"}, "vibrations": "calculated", "log10_rate_per_molecule_per_second": {"r²SCAN+rVV10": [-3.5, 0.2, 1.6], "rev-vdW-DF2": [-2.1, 0.7, 1.6], "optB88-vdW": [-2.6, 0.3, 1.2], "spread": [1.4, 0.5, 0.4]}, "notes_on_the_results": {"doubts": ["Its path passes through a minimum at -1.42 eV in r²SCAN+rVV10, and its rate includes the wait there, with another state's vibrations standing in for that minimum's.", "Its saddle is very loose, or another motion's.", "This is of H₂'s binding. No bound state of the whole molecule was found.", "The layer is crowded, in that its weakest molecule gains 1.1 eV less than a lone one in r²SCAN+rVV10. Any one molecule's loss can relieve that, so a fast loss may only thin the layer."]}}}, "Si₃N₄": {"form": "a layer of C₂H₅O and H from EtOH, held by O–Si bonds, in which each molecule has opened one of the face's own bonds (EtOH → C₂H₅O* + H*)", "doubts": ["Some of these results are doubtful; see the notes after them."], "molecules_in_the_cell": 2, "molecules_per_nm2": 1.7, "height_Å": 3.8, "bonds_to_the_face": {"O–Si": {"for_each_molecule": 1.0, "mean_Å": 1.65}}, "share_of_the_face_hidden_from_above": 0.34, "widest_opening_from_above_Å": 6.7, "widest_opening_with_one_missing_Å": 8.9, "face's_protons_left_in_the_cell": {"N–H": 17}, "energy_of_adding_the_first_eV": {"r²SCAN+rVV10": -1.98, "rev-vdW-DF2": -1.71, "optB88-vdW": -1.88, "HSE06-D3(BJ)": -1.9, "ωB97M-V": -1.98, "spread": "0.27 eV (14%)"}, "notes_on_the_results": {"doubts": ["By r²SCAN+rVV10 this form wouldn't be taken up in 100 s at 100 Pa and then stay for a second, between 100 and 300 °C, so the layer may not form.", "The layer that we call full hides 34% of the face, not counting the face's own groups, and has an opening 6.7 Å wide. One more molecule can be added, and only our criterion on its energy stops the layer there."]}}}, "precursor_on_a_full_layer": {"W(110)": {"note": "These take the layer as given, though r²SCAN+rVV10 doesn't show it to stay at 250 or 400 or 550 °C.", "cell": "1.48 nm², with 164 atoms in the slab and its layer, 2×2 k-points and a cutoff of 570 eV", "doubts": ["Some of these results are doubtful; see the notes after them."], "not_searched": ["The clean face's reaction MoF₆ → MoF₄* + F* + F* wasn't searched here."], "whole_molecule": {"held_by": "the charge that it has traded with the surface, with no bond or hydrogen bond, going by distances", "shortest_distances_Å": {"its F to an inhibitor's H": 2.29}, "height_of_its_Mo_above_the_undisturbed_layer's_highest_heavy_atom_Å": 2.2, "bader_charge_of_the_bound_molecule_e": -0.85, "binding_energy_eV": {"r²SCAN+rVV10": -1.91, "rev-vdW-DF2": -1.59, "optB88-vdW": -1.81, "spread": "0.32 eV (17%)"}, "vibrations": "estimated", "desorption": {"log10_prefactor_per_second_at_400_C": 15.3, "log10_rate_constant_per_second": {"r²SCAN+rVV10": [-1.7, 2.2, 4.5], "rev-vdW-DF2": [1.4, 4.5, 6.5], "optB88-vdW": [-0.7, 2.9, 5.1], "spread": [3.1, 2.3, 2.0]}}}, "notes_on_the_results": {"doubts": ["The whole precursor binds more strongly once it has entered between the inhibitors, which is listed as a reaction.", "The bound precursor is partly or wholly an ion, with no bond to the face or the layer. Such ions repel, so this binding holds only for about one to a cell, and doesn't show that they would fill the sites. No hybrid checked that transfer of charge, which semilocal functionals tend to overstate."]}}, "Si₃N₄": "It wasn't calculated, since this layer isn't shown to stay at any of these temperatures, by any of the methods."}, "precursor_on_a_layer_with_one_molecule_missing": {"W(110)": {"note": "These take the layer as given, though r²SCAN+rVV10 doesn't show it to stay at 250 or 400 or 550 °C.", "cell": "1.48 nm², with 156 atoms in the slab and its layer, 2×2 k-points and a cutoff of 570 eV", "doubts": ["Some of these results are doubtful; see the notes after them."], "not_searched": ["The clean face's reaction MoF₆ → MoF₄* + F* + F* wasn't searched here."], "whole_molecule": {"held_by": "the charge that it has traded with the surface, with no bond or hydrogen bond, going by distances", "shortest_distances_Å": {"its F to an inhibitor's H": 2.19}, "height_of_its_Mo_above_the_undisturbed_layer's_highest_heavy_atom_Å": 1.7, "bader_charge_of_the_bound_molecule_e": -0.96, "binding_energy_eV": {"r²SCAN+rVV10": -2.08, "rev-vdW-DF2": -1.59, "optB88-vdW": -1.81, "spread": "0.49 eV (24%)"}, "vibrations": "estimated", "desorption": {"log10_prefactor_per_second_at_400_C": 15.3, "log10_rate_constant_per_second": {"rev-vdW-DF2": [1.4, 4.5, 6.5], "optB88-vdW": [-0.7, 2.9, 5.1]}}}, "notes_on_the_results": {"doubts": ["The bound precursor is partly or wholly an ion, with no bond to the face or the layer. Such ions repel, so this binding holds only for about one to a cell, and doesn't show that they would fill the sites. No hybrid checked that transfer of charge, which semilocal functionals tend to overstate.", "The search met a form of the layer that lies 0.21 eV below the one that it was given, and its energies count from that."]}}, "Si₃N₄": "It wasn't calculated, since this layer isn't shown to stay at any of these temperatures, by any of the methods."}, "comparison": {"about": "These are calculated steps on ideal slabs, and no forecast of whether or where a film grows, even where the methods agree. A rule that we built on such steps called 22 of 50 published cases of selective deposition rightly (44%), where always saying “no selectivity” gets 25. What follows comes from the same states as the rates above. The precursor's uptake is how often an empty site gains it for at least a second. Where the bound molecule stays that long, every collision is assumed to count, less any that a calculated saddle before that state turns back. Otherwise it's the collisions times the chance of its likeliest reaction that leaves its central atom there. It has a range where a product can fall back or carry that atom off, or where the whole molecule, if it ignored its neighbours, would fill most sites but leaves within a second, as the further step that uses that state up takes a second or no time. Where r²SCAN+rVV10 has a by-product leave within that second, its calculated exit is the further step, and gives no range. By our own criterion the inhibitor stays where a lone molecule takes the layer's form within 100 s at 100 Pa, and then can't return to the gas within a second. A form that loses an H to a metal, or an acidic one to a bare metallic nitride's N or a metal's adsorbed O (whose hop to the metal is assumed), stays instead unless it's over 0.2 eV uphill in free energy, with that H adsorbed or gone as H₂ at 0.1 Pa, and always where we lack the H's energy. The layer is then taken to be complete, unless heat removes one of its molecules, or takes one over the top of a scission on a metal (other than a β hydrogen's), within a second, which may only thin it, and the precursor then has no rate. Nor has it where a form that wouldn't last crosses such a top, or loses one of two fragments other than H, sooner than it returns to the gas. Otherwise, where no form stays the surface is taken to be clean, though a few molecules may still break there, and where only another form does, whose layer wasn't calculated, the precursor has no rate. A layer is full by our own cut-off on what a further molecule gains, and a missing molecule's site is as it was before the inhibitor came. Further bonds, cross-links and reactions of a molecule's leftover ligands are left out, and only a few sorts of loss were searched. A form that has given off a by-product is assumed not to return, though on a hydroxylated oxide it might, by taking a neighbouring OH's proton.", "the_inhibitor's_fate": {"W(110)": {"r²SCAN+rVV10": ["thins or decomposes", "thins or decomposes", "thins or decomposes"], "rev-vdW-DF2": ["thins or decomposes", "thins or decomposes", "thins or decomposes"], "optB88-vdW": ["thins or decomposes", "thins or decomposes", "thins or decomposes"]}, "Si₃N₄": {"r²SCAN+rVV10": ["doesn't stay by the paths that were found", "doesn't stay by the paths that were found", "doesn't stay by the paths that were found"], "rev-vdW-DF2": ["doesn't stay by the paths that were found", "doesn't stay by the paths that were found", "doesn't stay by the paths that were found"], "optB88-vdW": ["doesn't stay by the paths that were found", "doesn't stay by the paths that were found", "has no known fate (its layer's energies and a lone molecule's disagree)"], "HSE06-D3(BJ)": ["doesn't stay by the paths that were found", "doesn't stay by the paths that were found", "doesn't stay by the paths that were found"], "ωB97M-V": ["doesn't stay by the paths that were found", "doesn't stay by the paths that were found", "doesn't stay by the paths that were found"]}}, "log10_of_the_precursor's_uptake_on_W(110)_over_that_on_Si₃N₄": {"without the inhibitor": {"r²SCAN+rVV10": [0.2, 1.0, 1.7], "rev-vdW-DF2": [2.2, 2.9, 3.3], "optB88-vdW": [0.5, 1.8, "1.4 to 2.4"], "spread": [2.0, 1.9, 1.9]}}, "at_400_C": {"the inhibitor": "By r²SCAN+rVV10, on W(110) the inhibitor thins or decomposes, and on Si₃N₄ it doesn't stay by the paths that were found. On W(110) heat breaks up a better-held molecule of the layer in very roughly 10^-8 s (C₂H₅O* → C₂H₅* + O*, -1.4 eV), though its fragments may rejoin. What that leaves can differ from the calculated gap. On W(110) H₂ removes a better-held molecule of the layer in very roughly 10^0 s (C₂H₅O* + H₂ → EtOH + H*, +0.5 eV), which may only thin it, as it's crowded. What that leaves can differ from the calculated gap. ", "without the inhibitor": "By r²SCAN+rVV10, on W(110) the precursor binds by 3.5 eV and stays, and is assumed to be taken up at every collision, which is an upper limit, as any barrier on its way in is left out. On Si₃N₄ the precursor is taken up by reacting (N–H* + MoF₆ → N–MoF₅* + HF), at about 10^3 s⁻¹. Its calculated uptake is at least tenfold faster on W(110) by all 3 methods. It's over 1 s⁻¹ on both by all 3 methods."}}, "run_times": {"about": "Measured hours of all the calculations that this pair draws on, most of which other records share. A card is a GPU.", "programs": ["dft", "dft", "PET-MAD-S 1.6.0", "simple-dftd3 1.7"], "r²SCAN+rVV10": {"core_hours": 2951.3, "card_hours": 0.29}, "rev-vdW-DF2": {"core_hours": 214.45}, "optB88-vdW": {"core_hours": 250.11}, "HSE06-D3(BJ)": {"core_hours": 2.48, "card_hours": 0.11}, "ωB97M-V": {"core_hours": 3.89, "card_hours": 0.1}, "searches, and other runs": {"core_hours": 688.41, "card_hours": 0.24}}}